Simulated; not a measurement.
{"formula": "ZrMnSi", "space_group": "Pnma", "property": "pair of antisites", "of": {"defect": "Mn and Si on each other's sites", "charge": 0}, "method": {"name": "r²SCAN supercell, relaxed in a fixed cell", "program": "dft", "known_error": "It wasn't checked against measurement; in our tests larger cells changed it by up to 0.52 eV, and may change it by more where the two atoms aren't neighbours or leave their sites."}, "notes": ["Two nearby atoms of unlike elements, from among Mn, Si and Zr, were exchanged in an antiferromagnetic supercell of 48 atoms that repeats every 10.1 Å, and all atoms were relaxed in the fixed cell.", "The remaining notes are on the crystal's structure and ground state.", "r²SCAN can give a metal moments that are too large, or that the real one lacks, and can choose the wrong order.", "r²SCAN's large moments on Mn made several metals' volumes over 5% too large in our tests."], "caution": "The crystal's structure or ground state is in some doubt; see the notes after the results.", "values": {"energy_to_exchange_two_nearby_atoms_eV": 2.86}, "structure": {"cell": {"a": 6.556, "b": 3.859, "c": 7.702}, "sites": [["Zr", "4c", 0.0228, 0.25, 0.1773], ["Mn", "4c", 0.1459, 0.25, 0.5613], ["Si", "4c", 0.2712, 0.25, 0.8741]], "relaxed_in": "r²SCAN", "starting_structure": "a calculated one from the Materials Project"}, "ground_state": {"method": "r²SCAN", "program": "dft", "energy_above_hull_meV_per_atom": 0, "magnetic_order": "antiferromagnetic"}, "notes_on_the_results": {"notes": ["The cheapest pair is Mn–Si (2.47 Å), whose exchange takes 2.86 eV.", "The mean distance to the atoms that were nearest to each site goes from 2.50 to 2.54 Å with Si on Mn's site (3 Si and 1 Mn, which end at 2.43 to 2.63 Å) and from 2.58 to 2.59 Å with Mn on Si's site (2 Zr, 1 Si and 3 Mn, which end at 2.43 to 2.81 Å).", "The exchanged atoms' moments: Mn +3.2 μB, against +3.2 on its own site. Each is counted in a sphere whose size follows the atom's shortest bond, so part of a change can come from that. It has a net moment of 0.21 μB.", "A learned potential (PET-OMat) gave DFT its first guesses, and found no other low minimum by pushing the atoms around this pair, leaving aside any in which it goes back. Also relaxed: Mn–Zr (3.06 Å), 0.14 eV higher; Mn–Zr (3.00 Å), 0.14 eV higher; Mn–Zr (3.08 Å), 0.14 eV higher; Mn–Si (2.55 Å), 0.17 eV higher; Mn–Zr (3.04 Å), 0.19 eV higher; Mn–Si (2.51 Å), 0.26 eV higher. Part of that comparison is only on the relaxation's coarser k-points. Further pairs were relaxed only with that potential, which puts Si–Zr (2.80 Å), Si–Zr (2.76 Å) and Si–Zr (2.85 Å) higher, though it can misrank them.", "The remaining notes are on the crystal's structure and ground state.", "Only estimates put some other structures of this formula higher, so one may still be lower. They rest partly on a stored DFT result in the DFT code's r²SCAN+rVV10, shifted by a fit to the scale of the DFT code's r²SCAN, and partly on a structure that a learned potential relaxed, and DFT didn't."]}, "run_times": {"this_property": ["The learned potential PET-OMat, relaxations of a supercell with an antisite pair (48 atoms, 10 defect positions): 31 s on 16 vCPUs (AMD EPYC).", "r²SCAN relaxation in a fixed cell, 5 runs (48 atoms, 3×3×3 k-mesh, spin-polarised): from 6 s (4 steps) to 8 s (7 steps) on one H100 GPU, summing to 32 s.", "r²SCAN relaxation in a fixed cell, 3 runs (48 atoms, 3×3×3 k-mesh, spin-polarised, 5 steps): 89 s to 2.2 min each on 16 vCPUs, summing to 5.6 min.", "r²SCAN single point, 11 runs (spin-polarised): from 72 s (12 atoms, 108 k-points) to 8.4 min (48 atoms, 3×3×3 k-mesh) on 4 vCPUs, summing to 35 min.", "r²SCAN single point, 3 runs (48 atoms, spin-polarised): from 5 s (3×3×3 k-mesh) to 14 s (6×6×6 k-mesh) on one H100 GPU, summing to 24 s.", "r²SCAN single point, 7 runs (48 atoms, spin-polarised): from 76 s (3×3×3 k-mesh) to 24 min (6×6×6 k-mesh) on 16 vCPUs, summing to 50 min.", "Together these used 17 vCPU-hours and 56 s of an H100.", "Its runs, timed or not, include those on the perfect crystal."]}}